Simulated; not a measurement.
{"formula": "KNaRhF6", "space_group": "P312", "property": "Bader charges", "method": {"name": "r²SCAN, with Bader's analysis of the density", "program": "our DFT code", "known_error": "In our tests on over 100 crystals, our DFT code's and VASP's mean charges of an element differed by 0.01 e in the median, and by about 0.3 e at most, in perchlorates, where our DFT code's match a calculation with all the electrons."}, "notes": ["A Bader charge is not an oxidation state: in a salt it's usually smaller, and in an alloy it also counts how the atoms share the space.", "Our own script averages the atoms' charges, and gives any maximum of the density on a bond between two like atoms of a non-metal or metalloid to those atoms.", "The remaining notes are on the crystal's structure and ground state.", "r²SCAN can choose the wrong magnetic order, or give one to a crystal that really has none."], "caution": "The crystal's structure or ground state is in some doubt; see the notes after the results.", "structure": {"cell": {"a": 5.635, "c": 5.483}, "sites": [["K", "1a", 0, 0, 0], ["Na", "1d", "1/3", "2/3", 0.5], ["Rh", "1f", "2/3", "1/3", 0.5], ["F", "6l", 0.3892, 0.0492, 0.6984]], "relaxed_in": "r²SCAN", "starting_structure": "a calculated one from the Alexandria database"}, "values": {"mean_charges_e": {"K": 0.92, "Na": 0.91, "Rh": 2.02, "F": -0.64}, "mean_basin_volumes_Å3": {"K": 20.5, "Na": 8.3, "Rh": 10.5, "F": 17.0}}, "ground_state": {"method": "r²SCAN", "program": "our DFT code", "energy_above_hull_meV_per_atom": 21, "magnetic_order": "antiferromagnetic", "kind_of_order_is_decided_in_this_method": false}, "notes_on_the_results": {"notes": ["The basins leave out 6% of the cell, where the density is under 0.001 electrons per bohr³.", "The remaining notes are on the crystal's structure and ground state.", "The magnetic order is undecided, since the lowest states are too close to rank with confidence.", "The gap depends on the order: in r²SCAN and on the same k-points, another state, with a net moment of 1.0 μB per formula unit, has a gap that is 0.11 eV narrower.", "Without a U, the gap in r²SCAN of a compound with moments on an open d shell can be several times too narrow.", "The ground state leaves out spin–orbit coupling, which is strong on Rh, and can change or remove the moments, and with them the order and any gap."]}, "run_times": {"this_property": ["Our DFT code, r²SCAN single point with Bader charges (18 atoms, 192 k-points, spin-polarised): 64 s on 16 vCPUs (Intel Xeon)."]}}